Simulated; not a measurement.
{"material": "amorphous SiO₂/largely crystalline HfO₂ with an oxide layer of 50% Tc and 50% Y, at 3.6×10¹⁴ cations/cm²", "family": "thinner and thicker dipole layers between amorphous silica and largely crystalline hafnia", "design": {"dopant": "Tc", "codopant": "Y", "share": 50, "cations": 4}, "added_cations_1e14_per_cm2": {"Tc": 1.81, "Y": 1.81}, "method": "Learned potentials made this structure. NEP89 quenched the two films, and PET-MAD relaxed them, and then, with every mass set to 25 u, melted the middle of the stack at 5000 K, held it at 3200 K for 4.5 ps, cooled it to 1400 K in 9 ps and then to 100 K, and relaxed it. r²SCAN at 500 eV (PAW, Γ point, dipole correction) then relaxed it for up to 12 steps, towards 0.12 eV/Å. Atoms tagged 0 stayed where the potentials put them, and those tagged 2 moved as one body. The undoped stacks' and crystalline oxides' values were calculated beforehand in the DFT code, with the same PAW files. A threshold shift is the vacuum step of a blank, which is the same stack with a layer of HfO₂, less this stack's. In trials with Tc alone, at eight cations a cell, no chain of bonds joined the silica to the hafnia in 8 of 11 cells. The shift of such a cell is that of two separate faces with the oxide between them, and not of a bonded gate stack. The blank's layer has as many cations as this one. What HSE06 adds to the blank is taken from a blank with eight. No cell was tested for whether bonds still join the silica to the hafnia.", "check_against_measurements": "At this dose the method failed its check. With La, Al and Y, mean shifts from the blank were 0.165 V off, where predicting no shift gives 0.166, though the three came out in the measured order. From the stack with no layer, which wasn't the check's zero, they were 0.05 V off. The measured values were interpolated or scaled from other doses, and the other elements and quantities are unchecked at this one. No measured shift was compared for Tc. Measured with Y alone, in other stacks: −0.14 V for 0.1 nm of its oxide, and −0.22 V for 0.7 nm (Zheng et al., IEEE Transactions on Electron Devices, 2022).", "limits": "There is no silicon channel, gate metal or fixed charge, and the layer was put at the interface by hand. The potentials have no explicit long-range electrostatics. PET-MAD's energies favour large dipoles more than r²SCAN's do, so it probably exaggerates differences between layers. The slab's free faces can set its gap. The melt's height is fixed by an assumed volume for each oxide, which the added thickness mostly repeats.", "note": "This is one small glass. Its step scatters from glass to glass by 0.6 to 1.2 V, depending on the layer, so only the mean of many is a prediction. A state's shares are as the DFT code divides it among the atoms, and another division would give other shares.", "zero_of_the_shifts": "The blank only adds HfO₂ to HfO₂, which should shift nothing, yet its vacuum step lies 0.21 ± 0.05 V from that of the stack with no layer, for an unknown cause. So the zero of these shifts is unsure by about that much, and those from the blank were mostly more negative than the measured ones.", "threshold_shift_of_all_cells_V": {"mean": -0.266, "standard_error": 0.083, "cells": 114, "mean_from_the_stack_with_no_layer": -0.044}, "left_out_of_the_mean_because": "the gap was under 0.2 eV", "r2SCAN": {"vacuum_step_hafnia_less_silica_eV": -0.219, "slab_gap_eV": 0.045, "highest_filled_state_shares": {"O": 0.96, "Si": 0.0, "Hf": 0.04, "Y": 0.0, "Tc": 0.0}, "lowest_empty_state_shares": {"O": 0.48, "Si": 0.0, "Hf": 0.02, "Y": 0.01, "Tc": 0.49}, "threshold_shift_V": -1.124, "largest_force_left_eV_per_angstrom": 0.622, "dopants": {"Tc": {"effective_coordination_number": 4.3, "oxygen_bond_angstrom": 1.778, "share_of_its_oxygens_on_Si": 0.0, "share_of_its_oxygens_on_Hf": 0.56}, "Y": {"effective_coordination_number": 5.12, "oxygen_bond_angstrom": 2.264, "share_of_its_oxygens_on_Si": 0.27, "share_of_its_oxygens_on_Hf": 0.64}}, "Si_O_Si_bridges": 46, "oxygens_on_one_Si": 4, "O_O_bonds": 0}, "structure_from_the_learned_potentials": {"cell_angstrom": [10.5, 10.5, 28.0], "elements": "O O O O O Si Si O Si Si Si O Si Si O O O Si O Si Si O O Si Si Si O O O O O Si O O O O O O O O Si O O O Si O O O O O O O O Si O O O Si Si O Si Si Si O Si O Si O O O O O Hf O O O Hf O Hf O O O O O O O Hf O O O Hf Hf O O O O Hf O O O O O O Hf Hf O Hf O Hf O O Hf O O Hf Hf O O Hf O Hf O Hf O Hf O Hf O O Hf O Hf O O Hf O O O O O O O Hf Hf O O O O Y O O O O Y O Tc O Tc", "tags": "10101100000011110010110100110001001100111010000101011100101101001011011021122222121211221221222121211111111222211122211221121112221212122121121111111111111111", "positions_angstrom": [[1.06, 8.694, 11.135], [6.463, 9.793, 5.016], [8.129, 6.111, 12.141], [7.145, 3.904, 5.397], [5.766, 5.034, 12.579], [9.326, 0.781, 8.782], [5.062, 9.721, 5.854], [4.737, 3.018, 5.94], [2.286, 0.317, 5.934], [1.471, 7.931, 7.203], [6.609, 5.971, 8.289], [3.157, 4.156, 7.67], [2.062, 5.482, 11.771], [6.538, 6.441, 12.617], [1.132, 8.066, 8.762], [3.117, 4.407, 12.377], [5.326, 6.929, 7.915], [5.747, 4.28, 6.132], [0.608, 5.432, 12.424], [3.699, 2.698, 7.13], [0.059, 8.518, 9.881], [4.909, 3.339, 10.75], [3.79, 0.089, 5.298], [4.654, 3.908, 12.282], [8.681, 3.822, 5.965], [6.807, 9.943, 8.283], [9.872, 9.951, 9.542], [3.821, 8.556, 10.315], [4.597, 8.189, 5.744], [6.177, 4.528, 7.682], [0.676, 4.201, 8.309], [3.998, 2.23, 9.966], [8.748, 3.639, 7.585], [8.982, 10.395, 5.077], [2.349, 1.964, 15.441], [7.078, 5.955, 9.814], [1.889, 9.407, 6.645], [8.011, 6.479, 7.568], [9.753, 2.178, 9.495], [7.682, 0.719, 8.784], [2.14, 4.186, 8.98], [4.516, 2.015, 8.349], [4.412, 0.299, 14.002], [9.978, 0.842, 7.293], [9.97, 1.032, 5.677], [5.452, 10.163, 7.393], [8.366, 7.775, 5.254], [2.474, 2.784, 9.752], [2.732, 6.909, 6.95], [3.009, 9.5, 12.549], [0.962, 0.732, 5.07], [5.575, 9.883, 11.835], [3.842, 1.068, 11.127], [2.621, 8.389, 11.446], [9.45, 2.54, 5.318], [2.49, 1.681, 6.807], [5.858, 7.373, 11.506], [7.912, 9.303, 5.595], [5.406, 8.692, 10.746], [6.404, 9.006, 9.521], [9.066, 6.73, 6.309], [8.548, 6.058, 10.536], [4.341, 6.862, 6.605], [4.889, 5.607, 5.7], [4.225, 0.075, 12.397], [9.337, 5.275, 5.627], [9.733, 3.687, 8.874], [9.938, 0.39, 14.19], [0.046, 7.358, 6.639], [2.169, 5.347, 10.108], [9.292, 4.703, 10.06], [7.828, 9.237, 7.229], [9.678, 9.509, 21.444], [4.203, 6.083, 19.205], [7.468, 3.561, 17.842], [0.291, 0.759, 21.165], [7.01, 7.759, 22.535], [5.858, 2.509, 22.974], [4.419, 2.507, 21.455], [3.05, 9.501, 22.917], [9.928, 9.446, 19.252], [0.606, 6.01, 22.98], [6.68, 1.668, 15.515], [5.859, 6.012, 22.974], [10.434, 7.04, 16.203], [9.634, 2.436, 19.384], [7.011, 4.26, 22.54], [3.049, 6.004, 22.928], [4.536, 0.594, 16.84], [0.292, 4.257, 21.168], [9.676, 2.509, 21.447], [3.089, 7.803, 18.772], [3.013, 0.758, 20.969], [5.539, 4.257, 21.158], [3.05, 2.5, 22.933], [6.458, 7.127, 14.048], [9.677, 6.009, 21.443], [4.972, 3.361, 16.399], [0.607, 2.506, 22.984], [2.628, 4.23, 17.481], [4.854, 2.854, 13.472], [8.509, 3.048, 14.6], [5.857, 5.511, 16.962], [9.664, 0.749, 18.316], [4.418, 4.308, 18.193], [1.487, 1.478, 18.217], [1.461, 5.871, 16.871], [5.54, 7.755, 21.149], [4.422, 6.005, 21.454], [3.016, 7.745, 20.969], [8.298, 2.513, 22.912], [6.942, 3.828, 16.036], [5.497, 8.651, 16.276], [9.35, 8.083, 14.072], [1.759, 7.754, 22.554], [1.757, 4.254, 22.56], [8.266, 4.259, 20.955], [7.616, 1.145, 12.824], [1.046, 2.829, 16.687], [8.266, 0.763, 20.955], [7.007, 0.76, 22.538], [9.251, 6.163, 19.269], [3.284, 0.7, 18.684], [8.298, 9.51, 22.905], [6.529, 10.359, 16.712], [0.063, 4.426, 17.719], [9.724, 7.776, 18.159], [3.014, 4.247, 20.976], [0.608, 9.507, 22.981], [4.423, 9.506, 21.446], [4.226, 9.479, 19.368], [1.759, 0.755, 22.556], [4.304, 2.5, 19.152], [0.294, 7.76, 21.16], [8.98, 4.229, 18.863], [5.859, 9.509, 22.968], [8.298, 6.013, 22.907], [0.938, 4.579, 15.346], [8.268, 7.757, 20.952], [7.945, 8.008, 17.242], [1.216, 7.063, 18.58], [5.537, 0.759, 21.153], [4.249, 1.975, 15.159], [6.731, 7.011, 16.051], [2.748, 6.932, 12.099], [9.414, 7.389, 10.163], [9.857, 1.797, 16.599], [3.09, 7.095, 16.724], [9.898, 5.612, 14.252], [7.727, 0.414, 18.087], [10.108, 9.608, 16.722], [8.005, 5.448, 15.453], [1.348, 9.052, 14.697], [3.426, 9.154, 15.764], [7.94, 10.118, 15.242], [8.217, 1.277, 14.349], [2.511, 9.504, 17.645], [10.171, 9.276, 14.992]]}, "structure_after_r2SCAN": {"cell_angstrom": [10.5, 10.5, 28.0], "elements": "O O O O O Si Si O Si Si Si O Si Si O O O Si O Si Si O O Si Si Si O O O O O Si O O O O O O O O Si O O O Si O O O O O O O O Si O O O Si Si O Si Si Si O Si O Si O O O O O Hf O O O Hf O Hf O O O O O O O Hf O O O Hf Hf O O O O Hf O O O O O O Hf Hf O Hf O Hf O O Hf O O Hf Hf O O Hf O Hf O Hf O Hf O Hf O O Hf O Hf O O Hf O O O O O O O Hf Hf O O O O Y O O O O Y O Tc O Tc", "tags": "10101100000011110010110100110001001100111010000101011100101101001011011021122222121211221221222121211111111222211122211221121112221212122121121111111111111111", "positions_angstrom": [[1.079, 8.895, 11.104], [6.463, 9.793, 5.016], [8.133, 6.28, 12.075], [7.145, 3.904, 5.397], [5.903, 5.081, 12.654], [9.301, 0.815, 8.77], [5.062, 9.721, 5.854], [4.737, 3.018, 5.94], [2.286, 0.317, 5.934], [1.471, 7.931, 7.203], [6.609, 5.971, 8.289], [3.157, 4.156, 7.67], [2.157, 5.658, 11.62], [6.525, 6.573, 12.527], [1.154, 8.104, 8.767], [3.244, 4.644, 12.286], [5.326, 6.929, 7.915], [5.747, 4.28, 6.132], [0.656, 5.593, 12.136], [3.699, 2.698, 7.13], [0.077, 8.593, 9.862], [4.946, 3.581, 10.553], [3.79, 0.089, 5.298], [4.746, 4.074, 12.108], [8.681, 3.822, 5.965], [6.807, 9.943, 8.283], [9.839, 9.985, 9.517], [3.812, 8.742, 10.205], [4.597, 8.189, 5.744], [6.177, 4.528, 7.682], [0.676, 4.201, 8.309], [4.06, 2.358, 9.914], [8.748, 3.639, 7.585], [8.982, 10.395, 5.077], [2.474, 2.216, 14.936], [7.1, 5.972, 9.802], [1.889, 9.407, 6.645], [8.011, 6.479, 7.568], [9.74, 2.199, 9.498], [7.656, 0.743, 8.77], [2.15, 4.226, 8.96], [4.516, 2.015, 8.349], [4.679, 0.394, 13.875], [9.978, 0.842, 7.293], [9.97, 1.032, 5.677], [5.452, 10.163, 7.393], [8.366, 7.775, 5.254], [2.505, 2.861, 9.791], [2.732, 6.909, 6.95], [3.132, 9.687, 12.47], [0.962, 0.732, 5.07], [5.691, 9.864, 11.729], [4.061, 1.181, 11.034], [2.647, 8.589, 11.367], [9.45, 2.54, 5.318], [2.49, 1.681, 6.807], [5.677, 7.294, 11.36], [7.912, 9.303, 5.595], [5.396, 8.69, 10.649], [6.458, 8.941, 9.474], [9.066, 6.73, 6.309], [8.579, 6.121, 10.482], [4.341, 6.862, 6.605], [4.889, 5.607, 5.7], [4.424, 0.19, 12.278], [9.337, 5.275, 5.627], [9.73, 3.703, 8.873], [10.415, 0.335, 13.905], [0.046, 7.358, 6.639], [2.288, 5.471, 9.978], [9.296, 4.74, 10.042], [7.828, 9.237, 7.229], [9.932, 9.757, 20.953], [4.39, 6.33, 18.756], [7.644, 3.76, 17.381], [0.545, 1.007, 20.673], [7.264, 8.007, 22.044], [6.112, 2.757, 22.483], [4.673, 2.755, 20.963], [3.304, 9.748, 22.426], [10.194, 9.697, 18.809], [0.86, 6.257, 22.489], [6.942, 1.996, 15.183], [6.113, 6.26, 22.483], [10.605, 7.229, 15.79], [9.877, 2.667, 18.855], [7.265, 4.508, 22.049], [3.303, 6.252, 22.437], [4.734, 0.971, 16.536], [0.546, 4.505, 20.676], [9.93, 2.757, 20.956], [3.335, 8.041, 18.318], [3.267, 1.005, 20.478], [5.793, 4.505, 20.667], [3.304, 2.747, 22.442], [6.364, 7.43, 13.853], [9.931, 6.257, 20.952], [5.056, 3.713, 15.922], [0.861, 2.754, 22.493], [2.739, 4.407, 17.076], [4.943, 2.822, 13.074], [8.676, 3.426, 14.373], [6.028, 5.762, 16.723], [9.956, 0.933, 17.89], [4.549, 4.542, 17.804], [1.603, 1.668, 17.666], [1.698, 6.091, 16.403], [5.794, 8.003, 20.658], [4.676, 6.253, 20.962], [3.27, 7.993, 20.477], [8.552, 2.761, 22.421], [7.034, 4.159, 15.63], [5.701, 8.975, 16.093], [9.438, 8.236, 13.762], [2.013, 8.002, 22.062], [2.011, 4.502, 22.069], [8.52, 4.507, 20.464], [8.503, 1.444, 12.735], [1.234, 3.096, 16.196], [8.52, 1.011, 20.464], [7.261, 1.008, 22.046], [9.526, 6.353, 18.818], [3.449, 0.927, 18.253], [8.552, 9.758, 22.414], [6.668, 10.719, 16.422], [0.155, 4.626, 17.14], [9.965, 7.976, 17.784], [3.268, 4.495, 20.485], [0.862, 9.755, 22.49], [4.677, 9.753, 20.955], [4.449, 9.743, 18.874], [2.013, 1.003, 22.064], [4.483, 2.72, 18.698], [0.548, 8.008, 20.668], [9.148, 4.443, 18.396], [6.113, 9.757, 22.476], [8.552, 6.261, 22.416], [1.177, 4.803, 14.885], [8.523, 8.005, 20.461], [8.195, 8.206, 16.913], [1.472, 7.285, 18.094], [5.791, 1.007, 20.661], [4.375, 2.192, 14.846], [6.852, 7.292, 15.831], [2.78, 7.123, 11.988], [9.46, 7.438, 10.128], [10.007, 1.876, 15.895], [3.353, 7.249, 16.249], [9.978, 5.817, 13.948], [8.014, 0.683, 17.674], [10.384, 9.744, 16.31], [8.071, 5.798, 15.081], [1.63, 8.759, 14.287], [3.682, 9.254, 15.286], [8.112, 10.474, 14.962], [8.725, 1.603, 14.38], [2.744, 9.724, 17.132], [10.53, 9.251, 14.621]]}, "run_times": ["melt and quench of 2 cells with the learned potential PET-MAD, 64 runs (158 atoms): 2,080 to 5,128 s each on 4 vCPUs (AMD EPYC, Intel Xeon).", "r²SCAN relaxation, 128 runs (158 atoms): 125 to 677 s each on 16 vCPUs (AMD EPYC, Intel Xeon).", "HSE06 single point, 3 runs (158 atoms): 720 to 1,061 s each on 16 vCPUs (AMD EPYC)."]}